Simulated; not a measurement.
{"material": "amorphous SiO₂/largely crystalline HfO₂ with an oxide layer of 50% Pr and 50% W", "family": "dipole layers between amorphous silica and largely crystalline hafnia", "design": {"dopant": "Pr", "codopant": "W", "share": 50}, "added_cations_1e14_per_cm2": {"Pr": 3.63, "W": 3.63}, "method": "Learned potentials made this structure. NEP89 quenched the two films, and PET-MAD relaxed them, and then, with every mass set to 25 u, melted the middle of the stack at 5000 K, held it at 3200 K for 4.5 ps, cooled it to 1400 K in 9 ps and then to 100 K, and relaxed it. r²SCAN in our DFT code at 500 eV (PAW, Γ point, dipole correction) then relaxed it for up to 12 steps, towards 0.12 eV/Å. Atoms tagged 0 stayed where the potentials put them, and those tagged 2 moved as one body. The undoped stacks' and crystalline oxides' values were calculated beforehand in our DFT code, with the same PAW files. A threshold shift is the vacuum step of a blank, which is the same stack with a layer of HfO₂, less this stack's. The learned potential is poor for open 4f shells, so it melted La in place of Pr, and only the DFT relaxation tells the two apart. There Pr is trivalent, with its 4f electrons held in the core, so their levels are left out of the gap.", "check_against_measurements": "This method missed its check: for six elements, differences between mean shifts were 0.32 V off, where 0.25 was allowed and predicting no change gives 0.44. That supports a large change's direction, and not its size. The other quantities are unchecked. No measured shift was compared for Pr. No measured shift was compared for W.", "limits": "There is no silicon channel, gate metal or fixed charge, and the layer was put at the interface by hand. The potentials have no explicit long-range electrostatics. PET-MAD's energies favour large dipoles more than r²SCAN's do, so it probably exaggerates differences between layers. The slab's free faces can set its gap. The melt's height is fixed by an assumed volume for each oxide, which the added thickness mostly repeats.", "note": "This is one small glass. Its step scatters from glass to glass by 0.6 to 1.2 V, depending on the layer, so only the mean of many is a prediction. A state's shares are as our DFT code divides it among the atoms, and another division would give other shares.", "caution": "Some of these results are doubtful; see the notes after them.", "zero_of_the_shifts": "The blank only adds HfO₂ to HfO₂, which should shift nothing, yet its vacuum step lies 0.26 ± 0.05 V from that of the stack with no layer, for an unknown cause. So the zero of these shifts is unsure by about that much, and those from the blank were mostly more negative than the measured ones.", "threshold_shift_of_all_cells_V": {"mean": -0.408, "standard_error": 0.081, "cells": 127, "mean_from_the_stack_with_no_layer": -0.145}, "r2SCAN": {"vacuum_step_hafnia_less_silica_eV": -0.403, "slab_gap_eV": 2.644, "highest_filled_state_shares": {"Si": 0.0, "O": 0.95, "Hf": 0.05, "W": 0.0, "Pr": 0.0}, "lowest_empty_state_shares": {"Si": 0.01, "O": 0.39, "Hf": 0.04, "W": 0.54, "Pr": 0.01}, "threshold_shift_V": -0.558, "largest_force_left_eV_per_angstrom": 0.069, "dopants": {"Pr": {"effective_coordination_number": 6.2, "oxygen_bond_angstrom": 2.437, "share_of_its_oxygens_on_Si": 0.43, "share_of_its_oxygens_on_Hf": 0.43}, "W": {"effective_coordination_number": 4.45, "oxygen_bond_angstrom": 1.826, "share_of_its_oxygens_on_Si": 0.11, "share_of_its_oxygens_on_Hf": 0.68}}, "Si_O_Si_bridges": 43, "oxygens_on_one_Si": 10, "O_O_bonds": 0}, "structure_from_the_learned_potentials": {"cell_angstrom": [10.5, 10.5, 30.0], "elements": "Si O Si O O Si Si O Si O O O O Si O Si O O O O Si O Si O O Si Si Si O O O O Si O O Si O O O Si O O O Si O Si O O O O O O O Si Si O O O O O O O Si Si Si O Si O O Si O O Hf Hf Hf Hf Hf O O O Hf Hf O Hf Hf O O O O O O Hf O O O O O O Hf Hf O Hf O O O O O O Hf O O O Hf O Hf O Hf Hf O O O O O Hf O Hf O O O O O Hf Hf O Hf Hf O O O O O O O O W O W W Pr O O Pr O O O O O W O O Pr O O O O O O Pr O O", "tags": "11110010100100000000010111100001010100101010001010110011000111111111001122212222211122112112121211111212111212122212112122121212122112212111212211111111111111111111111111", "positions_angstrom": [[7.933, 5.167, 8.85], [2.989, 4.746, 11.926], [3.008, 1.018, 10.816], [6.35, 2.677, 15.609], [0.617, 8.298, 5.753], [5.634, 7.336, 8.433], [8.569, 6.601, 13.333], [6.863, 6.361, 8.883], [7.656, 10.485, 12.0], [8.092, 10.269, 7.829], [0.619, 5.64, 5.889], [5.048, 8.094, 9.749], [3.835, 1.949, 5.263], [0.667, 4.243, 6.719], [4.625, 6.351, 7.607], [8.202, 0.136, 6.235], [4.425, 3.103, 7.504], [7.179, 9.641, 5.423], [0.771, 4.534, 8.317], [8.822, 2.155, 8.463], [4.677, 1.736, 8.342], [7.945, 4.281, 10.158], [8.435, 2.931, 7.096], [2.508, 8.78, 9.362], [9.422, 7.505, 12.273], [2.224, 6.181, 11.725], [2.4, 3.459, 12.79], [1.352, 7.004, 6.349], [7.817, 1.752, 6.112], [5.42, 7.312, 5.261], [9.778, 3.491, 6.396], [0.06, 9.01, 10.368], [3.579, 0.453, 5.906], [7.436, 7.83, 17.149], [2.006, 3.444, 6.286], [3.681, 8.623, 10.424], [9.753, 10.49, 5.754], [1.272, 7.04, 7.982], [3.38, 7.353, 11.441], [5.799, 8.831, 5.828], [3.765, 10.074, 11.202], [2.869, 7.014, 5.8], [2.689, 2.03, 12.048], [7.788, 0.97, 8.878], [6.238, 1.427, 8.666], [0.658, 9.84, 6.251], [9.362, 6.036, 8.812], [2.009, 0.063, 5.696], [7.297, 1.165, 13.036], [0.725, 9.852, 7.86], [7.831, 0.637, 10.469], [8.832, 3.304, 13.439], [3.978, 0.544, 7.484], [3.627, 3.347, 6.108], [1.778, 8.111, 13.962], [1.615, 0.613, 10.075], [5.976, 8.555, 7.42], [4.214, 4.76, 5.51], [7.401, 4.099, 7.619], [4.685, 0.15, 17.334], [9.205, 10.104, 12.386], [3.974, 1.833, 9.806], [10.181, 8.904, 11.964], [0.484, 5.984, 8.976], [10.141, 4.097, 13.961], [3.346, 8.575, 14.155], [1.168, 9.699, 9.39], [1.713, 6.636, 13.206], [4.566, 9.791, 5.345], [4.319, 6.324, 6.005], [9.663, 5.654, 14.078], [1.151, 6.13, 10.484], [6.822, 4.358, 23.207], [9.409, 2.604, 24.306], [4.159, 9.607, 24.298], [5.684, 1.809, 17.452], [9.411, 9.604, 24.303], [8.262, 0.858, 24.731], [5.413, 6.105, 22.722], [2.691, 6.106, 22.918], [1.575, 4.357, 23.209], [0.4, 2.639, 20.385], [7.413, 5.757, 19.159], [3.716, 2.573, 20.606], [9.408, 6.103, 24.305], [5.453, 4.36, 24.682], [9.336, 7.467, 20.796], [1.1, 4.422, 21.076], [0.202, 7.859, 24.672], [4.764, 5.764, 18.593], [7.189, 9.574, 19.27], [1.575, 7.858, 23.202], [9.547, 9.022, 18.249], [8.261, 4.357, 24.733], [2.257, 2.624, 19.274], [0.202, 4.353, 24.679], [7.562, 2.134, 18.349], [1.725, 9.621, 18.461], [5.54, 5.761, 20.554], [0.53, 9.573, 16.852], [4.038, 0.478, 20.592], [6.824, 7.852, 23.203], [4.06, 8.496, 20.0], [2.688, 2.609, 22.922], [10.117, 0.908, 17.114], [1.11, 8.192, 15.434], [6.668, 4.28, 21.145], [0.164, 2.599, 22.723], [8.674, 0.342, 18.517], [7.943, 6.103, 22.912], [6.526, 7.682, 20.918], [5.409, 2.615, 22.722], [6.825, 0.857, 23.204], [2.688, 9.608, 22.91], [2.417, 9.656, 20.29], [5.451, 0.859, 24.67], [8.142, 7.7, 19.328], [5.598, 9.604, 20.6], [8.262, 7.85, 24.731], [7.774, 7.621, 14.404], [7.938, 2.609, 22.917], [3.012, 7.861, 24.729], [8.978, 3.848, 20.244], [4.159, 2.609, 24.308], [1.553, 7.956, 21.107], [1.573, 0.857, 23.204], [10.487, 3.52, 18.394], [3.012, 0.856, 24.729], [5.342, 2.529, 19.359], [0.161, 9.608, 22.718], [5.453, 7.858, 24.675], [7.34, 2.534, 20.36], [3.726, 9.522, 16.039], [3.011, 4.36, 24.739], [4.16, 6.108, 24.308], [0.462, 6.372, 20.618], [5.411, 9.603, 22.715], [9.269, 1.322, 20.127], [6.71, 0.841, 21.143], [1.517, 0.977, 21.077], [0.168, 6.102, 22.725], [9.902, 6.237, 18.624], [0.202, 0.852, 24.677], [7.935, 9.604, 22.921], [8.987, 4.675, 18.48], [3.524, 7.796, 16.977], [3.21, 6.256, 17.881], [4.815, 3.609, 14.934], [1.684, 2.619, 16.861], [4.119, 2.838, 16.589], [5.069, 5.322, 15.056], [5.56, 7.624, 13.198], [2.581, 5.028, 16.817], [1.031, 9.07, 12.856], [7.29, 0.172, 16.701], [2.931, 3.377, 14.348], [4.025, 4.512, 20.868], [7.5, 8.946, 15.825], [0.018, 3.296, 15.313], [1.977, 6.404, 19.111], [8.585, 1.712, 15.145], [2.123, 0.194, 16.002], [9.164, 9.582, 15.425], [5.751, 9.134, 15.154], [8.348, 4.377, 16.904], [6.673, 9.212, 12.113], [5.177, 3.25, 13.231], [7.129, 3.394, 11.945], [7.282, 5.863, 12.699], [0.825, 3.837, 12.867]]}, "structure_after_r2SCAN": {"cell_angstrom": [10.5, 10.5, 30.0], "elements": "Si O Si O O Si Si O Si O O O O Si O Si O O O O Si O Si O O Si Si Si O O O O Si O O Si O O O Si O O O Si O Si O O O O O O O Si Si O O O O O O O Si Si Si O Si O O Si O O Hf Hf Hf Hf Hf O O O Hf Hf O Hf Hf O O O O O O Hf O O O O O O Hf Hf O Hf O O O O O O Hf O O O Hf O Hf O Hf Hf O O O O O Hf O Hf O O O O O Hf Hf O Hf Hf O O O O O O O O W O W W Pr O O Pr O O O O O W O O Pr O O O O O O Pr O O", "tags": "11110010100100000000010111100001010100101010001010110011000111111111001122212222211122112112121211111212111212122212112122121212122112212111212211111111111111111111111111", "positions_angstrom": [[7.939, 5.171, 8.844], [3.043, 4.648, 11.731], [2.998, 0.946, 10.779], [6.342, 2.655, 15.397], [0.617, 8.298, 5.753], [5.634, 7.336, 8.433], [8.512, 6.443, 13.117], [6.863, 6.361, 8.883], [7.644, 10.378, 11.957], [8.092, 10.269, 7.829], [0.619, 5.64, 5.889], [5.066, 8.088, 9.742], [3.835, 1.949, 5.263], [0.667, 4.243, 6.719], [4.625, 6.351, 7.607], [8.202, 0.136, 6.235], [4.425, 3.103, 7.504], [7.179, 9.641, 5.423], [0.771, 4.534, 8.317], [8.822, 2.155, 8.463], [4.677, 1.736, 8.342], [8.005, 4.263, 10.122], [8.435, 2.931, 7.096], [2.536, 8.745, 9.316], [9.356, 7.319, 12.028], [2.259, 6.078, 11.617], [2.406, 3.409, 12.628], [1.352, 7.004, 6.349], [7.817, 1.752, 6.112], [5.42, 7.312, 5.261], [9.778, 3.491, 6.396], [0.034, 8.878, 10.224], [3.579, 0.453, 5.906], [7.463, 7.719, 16.828], [2.006, 3.444, 6.286], [3.685, 8.583, 10.398], [9.753, 10.49, 5.754], [1.272, 7.04, 7.982], [3.4, 7.268, 11.359], [5.799, 8.831, 5.828], [3.759, 10.022, 11.178], [2.869, 7.014, 5.8], [2.678, 1.936, 12.007], [7.788, 0.97, 8.878], [6.238, 1.427, 8.666], [0.658, 9.84, 6.251], [9.352, 6.054, 8.752], [2.009, 0.063, 5.696], [7.329, 1.018, 13.048], [0.725, 9.852, 7.86], [7.804, 0.689, 10.477], [8.888, 3.172, 13.224], [3.978, 0.544, 7.484], [3.627, 3.347, 6.108], [1.786, 7.952, 13.79], [1.597, 0.538, 10.066], [5.976, 8.555, 7.42], [4.214, 4.76, 5.51], [7.401, 4.099, 7.619], [4.676, 0.004, 17.116], [9.19, 9.935, 12.234], [3.959, 1.797, 9.791], [10.131, 8.721, 11.804], [0.464, 5.986, 8.951], [10.168, 4.007, 13.732], [3.339, 8.45, 13.937], [1.176, 9.631, 9.364], [1.763, 6.45, 13.115], [4.566, 9.791, 5.345], [4.319, 6.324, 6.005], [9.633, 5.541, 13.875], [1.14, 6.103, 10.44], [6.765, 4.157, 22.825], [9.352, 2.404, 23.924], [4.102, 9.406, 23.917], [5.668, 1.666, 17.182], [9.354, 9.404, 23.921], [8.205, 0.657, 24.349], [5.356, 5.905, 22.341], [2.634, 5.906, 22.536], [1.518, 4.157, 22.828], [0.385, 2.456, 20.012], [7.396, 5.528, 18.723], [3.698, 2.374, 20.291], [9.351, 5.903, 23.923], [5.396, 4.16, 24.3], [9.304, 7.246, 20.418], [1.086, 4.221, 20.709], [0.146, 7.659, 24.29], [4.721, 5.518, 18.234], [7.183, 9.375, 18.935], [1.518, 7.657, 22.82], [9.571, 8.87, 17.977], [8.204, 4.157, 24.352], [2.263, 2.435, 18.93], [0.145, 4.152, 24.298], [7.583, 2.004, 18.025], [1.782, 9.429, 18.11], [5.476, 5.563, 20.186], [0.507, 9.454, 16.576], [4.015, 0.278, 20.254], [6.767, 7.652, 22.822], [4.034, 8.282, 19.654], [2.631, 2.409, 22.54], [10.105, 0.784, 16.87], [1.115, 8.029, 15.25], [6.639, 4.118, 20.772], [0.107, 2.399, 22.342], [8.653, 0.163, 18.25], [7.886, 5.903, 22.53], [6.496, 7.468, 20.53], [5.353, 2.415, 22.34], [6.769, 0.657, 22.822], [2.631, 9.408, 22.528], [2.402, 9.448, 19.963], [5.394, 0.658, 24.289], [8.113, 7.493, 18.964], [5.567, 9.41, 20.223], [8.205, 7.65, 24.349], [7.744, 7.515, 14.141], [7.881, 2.408, 22.535], [2.955, 7.66, 24.347], [8.972, 3.703, 19.885], [4.102, 2.408, 23.926], [1.504, 7.752, 20.732], [1.516, 0.656, 22.822], [10.482, 3.33, 18.055], [2.955, 0.655, 24.348], [5.342, 2.363, 19.06], [0.104, 9.408, 22.336], [5.396, 7.657, 24.293], [7.335, 2.37, 20.048], [3.704, 9.402, 15.814], [2.954, 4.16, 24.357], [4.104, 5.907, 23.926], [0.431, 6.164, 20.238], [5.354, 9.402, 22.333], [9.233, 1.162, 19.838], [6.68, 0.655, 20.762], [1.478, 0.772, 20.696], [0.111, 5.902, 22.343], [9.889, 6.027, 18.217], [0.145, 0.652, 24.296], [7.878, 9.404, 22.54], [8.965, 4.475, 18.096], [3.572, 7.626, 16.665], [3.188, 6.082, 17.525], [4.809, 3.566, 14.729], [1.716, 2.457, 16.554], [4.114, 2.692, 16.328], [5.068, 5.289, 14.829], [5.539, 7.48, 13.045], [2.548, 4.874, 16.446], [1.0, 8.849, 12.67], [7.259, 0.063, 16.439], [2.923, 3.356, 14.178], [3.985, 4.314, 20.544], [7.496, 8.871, 15.528], [0.085, 3.198, 15.059], [1.949, 6.224, 18.751], [8.579, 1.779, 15.106], [2.108, 0.093, 15.714], [9.16, 9.496, 15.152], [5.718, 9.032, 14.908], [8.427, 4.106, 16.476], [6.635, 9.137, 11.959], [5.172, 3.175, 13.036], [7.16, 3.201, 11.833], [7.212, 5.68, 12.543], [0.841, 3.815, 12.62]]}, "notes_on_the_results": {"known_limit": "Where our DFT code holds a lanthanide's 4f shell in the core, it uses pslibrary's PAW files with an added f projector. That projector was set by agreement with VASP, so a repeat in VASP isn't wholly independent. "}, "run_times": ["melt and quench of 2 cells with the learned potential PET-MAD, 64 runs (170 atoms): 2,576 to 5,684 s each on 4 vCPUs (AMD EPYC, Intel Xeon).", "r²SCAN relaxation in our DFT code, 128 runs (170 atoms): 158 to 1,750 s each on 16 vCPUs (AMD EPYC, Intel Xeon).", "HSE06 single point in our DFT code, 4 runs (170 atoms): 580 to 999 s each on 16 vCPUs (AMD EPYC, Intel Xeon)."]}